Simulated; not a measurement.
{"formula": "C49H26", "space_group": "P1", "property": "orbital make-up of the electronic states", "method": {"name": "r²SCAN+rVV10, with Löwdin's projections of the states", "program": "our DFT code", "known_error": "In our tests on 61 crystals, our DFT code and VASP agreed within 0.05 eV on a centre and 1 point on a share nine times in ten, but another choice of orbitals often changes a share by 10 to 60% of itself, and typically moves a centre by 0.1 eV, or by 0.3 for an early metal's d and 0.7 for a metal's p."}, "notes": ["Our DFT code projects the states on free atoms' orbitals, made orthogonal by Löwdin's method, and our own script averages over energy, so counts and shares are approximate.", "A shell's centre is the mean energy of the middle 80% of its filled states, over all its element's atoms, and its marks are the means around their 10% and 90% points. Its count includes its share of the bonds, so a formally empty shell has one too.", "Energies are from the valence-band top, and states are counted down to −12 eV, or −17 for C 2p. A shell may have gaps between its marks, so its centre is a mean and needn't be a level. Weight in a distant band can pull a mark far out, and the centre too.", "The shares of the highest filled and the lowest empty state are means over any states that are degenerate with them. Those within 0.3 eV can differ, since a flatter band nearby can outweigh that state.", "The rest of the states lies in shells that aren't named, such as most elements' outer s, or in no orbital, as between the atoms."], "caution": "The crystal's structure or ground state is in some doubt; see the notes after the results.", "values": {"filled_shells": {"C 2p": {"electrons_per_atom": 3.1, "centre_eV": -5.85, "lower_mark_eV": -12.5, "upper_mark_eV": -1.7}, "H 1s": {"electrons_per_atom": 0.7, "centre_eV": -6.35, "lower_mark_eV": -10.4, "upper_mark_eV": -3.7}}, "shares_within_0.3_eV_of_the_valence_band_top_percent": {"C 2p": 99, "the rest": 1}, "shares_within_0.3_eV_of_the_conduction_band_bottom_percent": {"C 2p": 97, "the rest": 3}, "shares_of_the_highest_filled_state_percent": {"C 2p": 99, "the rest": 1}, "shares_of_the_lowest_empty_state_percent": {"C 2p": 97, "the rest": 3}}, "structure": {"cell": {"a": 7.303, "b": 10.319, "c": 11.533, "alpha": 116.36, "beta": 104.88, "gamma": 91.97}, "sites": [["C", "1a", 0, 0, 0], ["C", "1a", 0.0027, 0.0715, 0.1383], ["C", "1a", 0.0311, 0.0854, 0.9384], ["C", "1a", 0.0396, 0.2252, 0.2094], ["C", "1a", 0.0671, 0.2376, 0.0109], ["C", "1a", 0.0723, 0.3074, 0.1466], ["C", "1a", 0.2833, 0.2232, 0.7092], ["C", "1a", 0.2832, 0.1471, 0.5749], ["C", "1a", 0.3237, 0.2231, 0.5085], ["C", "1a", 0.3227, 0.3755, 0.7767], ["C", "1a", 0.3542, 0.7433, 0.2554], ["C", "1a", 0.3647, 0.4547, 0.712], ["C", "1a", 0.3673, 0.3766, 0.5751], ["C", "1a", 0.405, 0.6096, 0.7833], ["C", "1a", 0.4229, 0.4551, 0.5124], ["C", "1a", 0.4382, 0.7424, 0.8484], ["C", "1a", 0.4527, 0.6086, 0.2046], ["C", "1a", 0.4512, 0.9517, 0.0613], ["C", "1a", 0.4729, 0.8961, 0.9317], ["C", "1a", 0.4871, 0.5305, 0.4705], ["C", "1a", 0.4823, 0.1016, 0.1464], ["C", "1a", 0.5222, 0.8723, 0.3455], ["C", "1a", 0.5295, 0.9959, 0.8878], ["C", "1a", 0.5321, 0.1989, 0.102], ["C", "1a", 0.5603, 0.9382, 0.7595], ["C", "1a", 0.5568, 0.147, 0.9744], ["C", "1a", 0.5692, 0.6354, 0.4455], ["C", "1a", 0.5882, 0.8736, 0.6497], ["C", "1a", 0.6131, 0.7848, 0.5244], ["C", "1a", 0.6245, 0.6389, 0.3278], ["C", "1a", 0.6719, 0.8109, 0.4182], ["C", "1a", 0.8001, 0.3131, 0.7467], ["C", "1a", 0.811, 0.5831, 0.2968], ["C", "1a", 0.7986, 0.2547, 0.6124], ["C", "1a", 0.8505, 0.5269, 0.9689], ["C", "1a", 0.8564, 0.5905, 0.0877], ["C", "1a", 0.8501, 0.4646, 0.8327], ["C", "1a", 0.8616, 0.6644, 0.2232], ["C", "1a", 0.85, 0.3456, 0.562], ["C", "1a", 0.8871, 0.8655, 0.4441], ["C", "1a", 0.9015, 0.8137, 0.3007], ["C", "1a", 0.8983, 0.5583, 0.7804], ["C", "1a", 0.8993, 0.4961, 0.6457], ["C", "1a", 0.94, 0.9094, 0.2514], ["C", "1a", 0.9391, 0.7125, 0.8612], ["C", "1a", 0.9714, 0.6376, 0.4286], ["C", "1a", 0.9697, 0.9873, 0.2017], ["C", "1a", 0.9673, 0.8452, 0.926], ["C", "1a", 1.0099, 0.7827, 0.5051], ["H", "1a", 0.0502, 0.5623, 0.4548], ["H", "1a", 0.0438, 0.279, 0.3151], ["H", "1a", 0.0266, 0.0298, 0.8327], ["H", "1a", 0.1211, 0.8393, 0.6024], ["H", "1a", 0.0914, 0.3021, 0.9617], ["H", "1a", 0.102, 0.4261, 0.2038], ["H", "1a", 0.2529, 0.1639, 0.7615], ["H", "1a", 0.2534, 0.0282, 0.5221], ["H", "1a", 0.2682, 0.7336, 0.3169], ["H", "1a", 0.2565, 0.7558, 0.1732], ["H", "1a", 0.3238, 0.1638, 0.404], ["H", "1a", 0.3216, 0.436, 0.881], ["H", "1a", 0.3575, 0.5054, 0.1675], ["H", "1a", 0.4063, 0.8743, 0.0924], ["H", "1a", 0.4649, 0.1433, 0.2465], ["H", "1a", 0.4796, 0.9685, 0.4172], ["H", "1a", 0.5044, 0.6022, 0.1215], ["H", "1a", 0.5495, 0.3158, 0.1671], ["H", "1a", 0.5832, 0.9054, 0.2836], ["H", "1a", 0.5993, 0.2233, 0.9411], ["H", "1a", 0.7591, 0.2419, 0.7854], ["H", "1a", 0.7538, 0.1379, 0.5465], ["H", "1a", 0.7894, 0.4648, 0.2335], ["H", "1a", 0.8476, 0.2991, 0.4567], ["H", "1a", 0.9282, 0.984, 0.505], ["H", "1a", 0.9348, 0.5692, 0.6076]], "relaxed_in": "r²SCAN+rVV10", "starting_structure": "a measured one from the Crystallography Open Database"}, "ground_state": {"method": "r²SCAN+rVV10", "program": "our DFT code", "energy_above_hull_meV_per_atom": 345, "magnetic_order": "none"}, "notes_on_the_results": {"notes": ["The remaining notes are on the crystal's structure and ground state.", "Its volume ends 5% smaller than in the measured structure from which it began. The calculation leaves out thermal and zero-point expansion.", "In our tests on crystals of molecules, so narrow a gap in r²SCAN+rVV10 was typically 25 to 40% narrower than HSE06's, which may itself be too narrow."]}, "run_times": {"this_property": ["Our DFT code, r²SCAN+rVV10 single point with density of states (75 atoms, 36 k-points, 288-point k-mesh for the density of states): 9.3 min on 16 vCPUs (AMD EPYC)."]}}